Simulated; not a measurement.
{"case": "H as an interstitial at the interface of AlAs on GaAs(001)", "method": "The results below are calculated by density functional theory, and not measured. Each follows the name of its functional. The learned potential PET-MAD relaxed 112 starting structures. From its lowest, the roomiest holes, forms found in other regions and displacements of the best, r²SCAN in our DFT code (PAW, 500 eV, Gaussian smearing of 0.1 eV) relaxed 27 to 0.02 eV/Å on a shifted 3×3 k-mesh, and gave the listed sites' values on 7×7. The cell keeps the clean superlattice's size. HSE06, also in our DFT code, ran on the whole cell at r²SCAN's structures. Its value is its difference from r²SCAN on 2×2, added to r²SCAN's. Taking that on 2×2 with another shift instead moves the energies and shifts that are given by up to 0.06 eV. Band edges are the bulk crystal's in the same functional, placed in the cell by the potential at its atoms. A site has spin only where a moment is given, but HSE06 also allows it on the others that have no wide gap. Nothing has spin–orbit coupling.", "check_against_measurements": "Eight partition energies, of B, P and As between Si or Ge and SiGe and of Be and Zn at junctions on GaAs and InP, were compared with values worked out from measured concentrations, after scaling to the measured alloy where that differed. r²SCAN had the preferred side right in all eight and missed them by 0.05 eV (root mean square), and HSE06 by 0.07 eV, against 0.12 eV for guessing no preference. Arsenic was tested only against Ge, and the values on Si are means over two ordered alloys, of which that with 25% Ge gave P no preference. No measurement tested the segregation energies to the interface itself, the shifts, the offsets, any interstitial, any other dopant or host, or any other sort of junction.", "numerical_checks": "In 13 cases at such junctions, r²SCAN single points in VASP came within 0.02 eV of our DFT code's for one segregation energy each and any shift, and a finer k-mesh moved those by up to 0.02 eV. A longer search found no lower site for that energy. In eight more, with Li, Na, Cu, Br, Tl, Pb, Sc and Cd, r²SCAN in VASP came within 0.03 eV.", "limits": "This is one ordered interface at 0 K, with one dopant atom in each cell. It has no steps, dislocations, vacancies, clusters or second phases, which can dominate a real sample, and nothing tests whether so much of the dopant would dissolve.", "interface": "Calculated figures here are r²SCAN's, unless another method is named. The cell is a coherent (001) superlattice of 28 Å of GaAs and 28 Å of AlAs, in the zinc-blende structure, at r²SCAN's lattice constant of GaAs (a = 5.667 Å). The AlAs is compressed by 0.2% in the plane. The two crystals share a plane of As at each interface, which is counted with the crystal below it. The atoms and the period were relaxed in r²SCAN from the ideal lattice's sites. No intermixed or stepped interface was tried, and there are no dislocations.", "definitions": "The segregation energy is that of the cell with H on the lowest site found at the interface, less that with it on the lowest found in one side's interior, both as an interstitial. It is negative where the dopant prefers the interface, which reaches from about 3.6 Å under the boundary to 3.6 Å over it. The boundary is the height at which GaAs, below, meets AlAs. The energies in sites count from that lowest site at the interface. Every cell is neutral and has one dopant, so in an interior too the dopants form a sheet. Its carriers can pass to the other side, 1 to 2 nm away, so that reference isn't a bulk crystal's at a set Fermi level. The shift is the rise that the dopant gives to the bands of AlAs against those of GaAs, from the electrostatic potential at each side's deep atoms, followed along its slope to the boundary. Only one of the cell's two interfaces is doped. An offset is the edge of AlAs less that of GaAs. It wasn't tried in place of Ga, As or Al, where it may lie lower.", "warnings": ["There is no value at a lower density, so how far the results are from a lone dopant's is untested.", "Some of these results are doubtful; see the notes after them."], "dopant_density_in_1e14_per_cm2": 1.56, "segregation_energy_eV": {"from the interior of GaAs": {"r2SCAN": -0.07, "HSE06": -0.1}, "from the interior of AlAs": {"r2SCAN": 0.02, "HSE06": 0.03}}, "band_offset_shift_eV": {"r2SCAN": -0.09, "HSE06": -0.09}, "lowest_site_at_the_interface": {"relaxed_in": "r2SCAN", "place": "the interface", "sort": "as an interstitial", "height_over_the_boundary_A": 0.7, "neighbours": "2 Al at 1.90 to 2.21 Å and 1 As at 2.24 Å", "moment_muB": {"r2SCAN": 1.0}}, "partition_energy_eV": {"inside AlAs less inside GaAs": {"r2SCAN": -0.09, "HSE06": -0.12}}, "band_offsets_eV": {"r2SCAN": {"clean": {"valence": -0.5, "conduction": 0.34}, "doped": {"valence": -0.59, "conduction": 0.25}}, "HSE06": {"clean": {"valence": -0.5, "conduction": 0.22}, "doped": {"valence": -0.59, "conduction": 0.13}}}, "sites": [{"relaxed_in": "r2SCAN", "place": "the interior of GaAs", "sort": "as an interstitial", "height_over_the_boundary_A": -14.8, "neighbours": "1 Ga at 1.67 Å and 1 As at 1.69 Å", "counts_as_the_interface": false, "energy_eV": {"r2SCAN": 0.07, "HSE06": 0.1}}, {"relaxed_in": "r2SCAN", "place": "the interior of GaAs", "sort": "as an interstitial", "height_over_the_boundary_A": -13.5, "neighbours": "1 Ga at 1.67 Å and 1 As at 1.69 Å", "counts_as_the_interface": false, "energy_eV": {"r2SCAN": 0.07}}, {"relaxed_in": "r2SCAN", "place": "the interface", "sort": "as an interstitial", "height_over_the_boundary_A": -3.5, "neighbours": "1 Ga at 1.67 Å and 1 As at 1.68 Å", "counts_as_the_interface": true, "energy_eV": {"r2SCAN": 0.11}, "band_offset_shift_eV": {"r2SCAN": null}}, {"relaxed_in": "r2SCAN", "place": "the interface", "sort": "as an interstitial", "height_over_the_boundary_A": -2.2, "neighbours": "1 Ga at 1.67 Å and 1 As at 1.68 Å", "counts_as_the_interface": true, "energy_eV": {"r2SCAN": 0.05, "HSE06": 0.07}, "band_offset_shift_eV": {"r2SCAN": null, "HSE06": null}}, {"relaxed_in": "r2SCAN", "place": "the interface", "sort": "as an interstitial", "height_over_the_boundary_A": -0.9, "neighbours": "1 Ga at 1.64 Å and 1 As at 1.74 Å", "moment_muB": {"r2SCAN": 0.9}, "counts_as_the_interface": true, "energy_eV": {"r2SCAN": 0.05}, "band_offset_shift_eV": {"r2SCAN": 0.05}}, {"relaxed_in": "r2SCAN", "place": "the interface", "sort": "as an interstitial", "height_over_the_boundary_A": 0.7, "neighbours": "2 Al at 1.90 to 2.21 Å and 1 As at 2.24 Å", "moment_muB": {"r2SCAN": 1.0}, "counts_as_the_interface": true, "energy_eV": {"r2SCAN": 0.0, "HSE06": 0.0}, "band_offset_shift_eV": {"r2SCAN": -0.09, "HSE06": -0.09}}, {"relaxed_in": "r2SCAN", "place": "the interior of AlAs", "sort": "as an interstitial", "height_over_the_boundary_A": 12.1, "neighbours": "2 Al at 1.90 to 2.25 Å", "moment_muB": {"r2SCAN": 1.0}, "counts_as_the_interface": false, "energy_eV": {"r2SCAN": -0.01}}, {"relaxed_in": "r2SCAN", "place": "the interior of AlAs", "sort": "as an interstitial", "height_over_the_boundary_A": 14.2, "neighbours": "2 Al at 2.02 to 2.05 Å and 1 As at 2.24 Å", "moment_muB": {"r2SCAN": 1.0}, "counts_as_the_interface": false, "energy_eV": {"r2SCAN": -0.02, "HSE06": -0.03}}], "change_in_an_electrons_potential_energy": {"about": "In r²SCAN, with the dopant on that lowest site: the median over the other atoms in slices of 4 Å, against the deep atoms of GaAs.", "height_over_the_boundary_A": [-25, -22, -18, -14, -10, -6, -2, 1, 6, 10, 14, 18, 22, 26, 28], "eV": [-0.02, -0.01, 0.0, 0.0, 0.01, 0.01, 0.02, 0.0, -0.06, -0.05, -0.04, -0.04, -0.03, -0.03, -0.02]}, "why_null": ["For a shift in sites: the doped cell has a partly filled band or bent bands, so that the shift depends on where it's read."], "structures": {"about": "Cartesian positions in Å, both relaxed in r²SCAN. The doped one has the lowest site at the interface, and began with the dopant in a hole of the clean one. Atoms count from 1.", "cell": [[8.0147, 0.0, 0.0], [0.0, 8.0147, 0.0], [0.0, 0.0, 56.7718]], "boundary_z": 27.62, "clean": ["Ga -0.001 -0.002 0.704", "Ga -0.001 4.006 0.704", "Ga 4.006 -0.002 0.704", "Ga 4.007 4.006 0.704", "As 2.003 -0.002 2.121", "As 2.003 4.005 2.121", "As 6.010 -0.002 2.120", "As 6.010 4.005 2.121", "Ga 2.002 2.001 3.537", "Ga 2.002 6.009 3.536", "Ga 6.009 2.002 3.537", "Ga 6.010 6.009 3.536", "As -0.002 2.002 4.952", "As -0.002 6.009 4.953", "As 4.005 2.003 4.953", "As 4.006 6.010 4.952", "Ga -0.002 -0.002 6.369", "Ga -0.003 4.005 6.369", "Ga 4.004 -0.001 6.369", "Ga 4.004 4.007 6.369", "As 2.001 0.000 7.786", "As 2.001 4.007 7.786", "As 6.008 0.000 7.785", "As 6.008 4.008 7.785", "Ga 1.999 2.004 9.203", "Ga 2.000 6.011 9.202", "Ga 6.006 2.004 9.202", "Ga 6.007 6.011 9.202", "As -0.005 2.006 10.618", "As -0.004 6.013 10.618", "As 4.003 2.006 10.619", "As 4.004 6.014 10.618", "Ga -0.006 0.002 12.034", "Ga -0.006 4.010 12.035", "Ga 4.001 0.003 12.035", "Ga 4.001 4.011 12.035", "As 1.997 0.006 13.452", "As 1.998 4.013 13.452", "As 6.005 0.006 13.451", "As 6.005 4.013 13.451", "Ga 1.996 2.009 14.869", "Ga 1.997 6.017 14.868", "Ga 6.003 2.010 14.867", "Ga 6.005 6.017 14.868", "As -0.009 2.012 16.284", "As -0.007 6.018 16.284", "As 4.000 2.010 16.284", "As 4.001 6.019 16.284", "Ga -0.007 0.007 17.700", "Ga -0.007 4.015 17.701", "Ga 4.000 0.007 17.702", "Ga 4.000 4.014 17.700", "As 1.996 0.008 19.118", "As 1.997 4.015 19.118", "As 6.005 0.008 19.117", "As 6.003 4.016 19.117", "Ga 1.999 2.011 20.534", "Ga 1.999 6.019 20.534", "Ga 6.005 2.012 20.533", "Ga 6.006 6.020 20.534", "As -0.005 2.010 21.950", "As -0.005 6.018 21.950", "As 4.003 2.010 21.950", "As 4.003 6.017 21.951", "Ga -0.002 0.006 23.367", "Ga -0.002 4.014 23.366", "Ga 4.005 0.006 23.367", "Ga 4.005 4.013 23.367", "As 2.002 0.004 24.782", "As 2.001 4.011 24.782", "As 6.009 0.003 24.782", "As 6.009 4.012 24.782", "Ga 2.006 2.007 26.199", "Ga 2.006 6.014 26.198", "Ga 6.014 2.007 26.198", "Ga 6.013 6.014 26.199", "As 0.002 2.005 27.621", "As 0.003 6.012 27.620", "As 4.010 2.005 27.621", "As 4.009 6.013 27.621", "Al 0.005 0.001 29.037", "Al 0.005 4.009 29.037", "Al 4.012 0.001 29.038", "Al 4.012 4.008 29.037", "As 2.008 -0.002 30.459", "As 2.008 4.005 30.459", "As 6.016 -0.002 30.459", "As 6.016 4.006 30.459", "Al 2.010 2.001 31.881", "Al 2.010 6.008 31.881", "Al 6.017 2.002 31.881", "Al 6.017 6.009 31.881", "As 0.006 2.000 33.304", "As 0.006 6.007 33.303", "As 4.014 1.999 33.304", "As 4.014 6.007 33.304", "Al 0.007 -0.004 34.725", "Al 0.006 4.004 34.726", "Al 4.014 -0.004 34.726", "Al 4.013 4.003 34.726", "As 2.010 -0.005 36.148", "As 2.010 4.002 36.148", "As 6.018 -0.005 36.148", "As 6.017 4.002 36.148", "Al 2.009 1.999 37.570", "Al 2.009 6.006 37.570", "Al 6.017 1.998 37.570", "Al 6.016 6.006 37.570", "As 0.005 1.999 38.992", "As 0.005 6.006 38.992", "As 4.013 1.999 38.992", "As 4.012 6.006 38.992", "Al 0.003 -0.005 40.415", "Al 0.003 4.003 40.414", "Al 4.011 -0.005 40.414", "Al 4.011 4.002 40.414", "As 2.007 -0.004 41.837", "As 2.007 4.003 41.836", "As 6.014 -0.004 41.837", "As 6.014 4.003 41.836", "Al 2.005 1.999 43.259", "Al 2.005 6.006 43.259", "Al 6.012 2.000 43.259", "Al 6.012 6.007 43.259", "As 0.001 2.001 44.681", "As 0.001 6.008 44.681", "As 4.009 2.000 44.681", "As 4.009 6.008 44.681", "Al -0.001 -0.003 46.103", "Al -0.001 4.005 46.103", "Al 4.007 -0.003 46.103", "Al 4.007 4.004 46.103", "As 2.002 -0.001 47.525", "As 2.003 4.005 47.525", "As 6.011 -0.002 47.526", "As 6.010 4.006 47.525", "Al 2.002 2.002 48.948", "Al 2.002 6.009 48.947", "Al 6.009 2.002 48.948", "Al 6.010 6.010 48.948", "As -0.002 2.003 50.370", "As -0.001 6.010 50.370", "As 4.006 2.003 50.370", "As 4.006 6.010 50.370", "Al -0.001 -0.001 51.793", "Al -0.001 4.007 51.792", "Al 4.006 -0.001 51.792", "Al 4.006 4.007 51.792", "As 2.002 -0.001 53.215", "As 2.002 4.007 53.215", "As 6.009 -0.001 53.215", "As 6.010 4.006 53.215", "Al 2.002 2.003 54.637", "Al 2.002 6.010 54.637", "Al 6.010 2.003 54.637", "Al 6.010 6.010 54.637", "As -0.002 2.002 56.054", "As -0.001 6.009 56.054", "As 4.006 2.002 56.054", "As 4.006 6.010 56.054"], "doped": ["Ga -0.002 -0.011 0.705", "Ga -0.002 3.996 0.705", "Ga 4.006 -0.011 0.705", "Ga 4.006 3.996 0.705", "As 2.002 -0.011 2.121", "As 2.002 3.996 2.121", "As 6.010 -0.011 2.121", "As 6.010 3.996 2.121", "Ga 2.003 1.993 3.536", "Ga 2.003 6.000 3.536", "Ga 6.010 1.993 3.536", "Ga 6.010 6.000 3.536", "As 0.000 1.993 4.952", "As 0.000 6.000 4.952", "As 4.007 1.993 4.952", "As 4.007 6.000 4.952", "Ga 0.000 -0.011 6.369", "Ga 0.000 3.996 6.369", "Ga 4.008 -0.011 6.369", "Ga 4.008 3.996 6.369", "As 2.004 -0.011 7.785", "As 2.004 3.996 7.785", "As 6.012 -0.011 7.785", "As 6.012 3.996 7.785", "Ga 2.005 1.992 9.202", "Ga 2.005 6.000 9.202", "Ga 6.013 1.992 9.202", "Ga 6.013 6.000 9.202", "As 0.002 1.992 10.618", "As 0.002 6.000 10.618", "As 4.009 1.992 10.618", "As 4.009 6.000 10.618", "Ga 0.003 -0.011 12.035", "Ga 0.003 3.996 12.034", "Ga 4.010 -0.011 12.035", "Ga 4.010 3.996 12.034", "As 2.007 -0.011 13.451", "As 2.007 3.996 13.450", "As 6.014 -0.011 13.451", "As 6.014 3.996 13.450", "Ga 2.007 1.993 14.868", "Ga 2.007 5.999 14.867", "Ga 6.014 1.993 14.867", "Ga 6.014 5.999 14.867", "As 0.004 1.993 16.283", "As 0.004 5.999 16.283", "As 4.011 1.993 16.284", "As 4.011 5.999 16.284", "Ga 0.004 -0.011 17.698", "Ga 0.005 3.996 17.702", "Ga 4.012 -0.011 17.700", "Ga 4.012 3.996 17.702", "As 2.008 -0.011 19.114", "As 2.008 3.996 19.119", "As 6.017 -0.011 19.115", "As 6.016 3.996 19.118", "Ga 2.009 1.990 20.533", "Ga 2.009 6.003 20.533", "Ga 6.018 1.991 20.533", "Ga 6.017 6.002 20.533", "As 0.006 1.990 21.951", "As 0.006 6.003 21.951", "As 4.013 1.988 21.947", "As 4.013 6.004 21.947", "Ga 0.004 -0.011 23.373", "Ga 0.004 3.996 23.363", "Ga 4.017 -0.011 23.372", "Ga 4.015 3.996 23.355", "As 2.012 -0.011 24.787", "As 2.014 3.996 24.772", "As 6.018 -0.010 24.794", "As 6.013 3.997 24.770", "Ga 2.019 1.999 26.196", "Ga 2.019 5.993 26.196", "Ga 6.020 2.003 26.200", "Ga 6.021 5.991 26.200", "As 0.015 2.017 27.610", "As 0.016 5.976 27.610", "As 4.015 2.002 27.624", "As 4.015 5.991 27.624", "Al -0.096 -0.011 28.985", "Al 0.012 3.997 29.045", "Al 4.029 -0.011 29.028", "Al 3.999 3.997 29.044", "As 1.963 -0.011 30.417", "As 2.004 3.997 30.475", "As 5.974 -0.011 30.574", "As 6.011 3.997 30.462", "Al 1.990 1.973 31.867", "Al 1.990 6.020 31.867", "Al 6.002 2.037 31.933", "Al 6.002 5.957 31.934", "As 0.005 1.996 33.322", "As 0.005 5.998 33.322", "As 3.980 1.995 33.319", "As 3.980 5.998 33.319", "Al -0.010 -0.011 34.740", "Al -0.001 3.997 34.746", "Al 3.999 -0.011 34.738", "Al 3.984 3.996 34.744", "As 1.995 -0.011 36.161", "As 1.993 3.997 36.176", "As 6.002 -0.011 36.160", "As 5.999 3.996 36.154", "Al 1.995 1.989 37.588", "Al 1.995 6.004 37.588", "Al 6.001 1.994 37.580", "Al 6.001 5.999 37.580", "As -0.011 1.992 39.005", "As -0.011 6.001 39.005", "As 4.000 1.992 39.005", "As 4.000 6.001 39.005", "Al -0.010 -0.011 40.427", "Al -0.009 3.997 40.426", "Al 4.001 -0.011 40.428", "Al 4.000 3.997 40.426", "As 1.995 -0.011 41.846", "As 1.996 3.996 41.846", "As 6.003 -0.011 41.850", "As 6.003 3.996 41.848", "Al 1.996 1.993 43.268", "Al 1.996 6.000 43.268", "Al 6.004 1.993 43.270", "Al 6.004 6.000 43.270", "As -0.007 1.993 44.690", "As -0.007 6.000 44.690", "As 4.000 1.993 44.690", "As 4.000 6.000 44.690", "Al -0.006 -0.011 46.111", "Al -0.006 3.996 46.112", "Al 4.001 -0.011 46.111", "Al 4.001 3.996 46.111", "As 1.998 -0.011 47.532", "As 1.998 3.996 47.533", "As 6.005 -0.011 47.532", "As 6.005 3.996 47.532", "Al 1.999 1.993 48.954", "Al 1.999 6.000 48.954", "Al 6.006 1.993 48.954", "Al 6.006 6.000 48.954", "As -0.005 1.993 50.374", "As -0.005 6.000 50.374", "As 4.003 1.993 50.375", "As 4.003 6.000 50.375", "Al -0.004 -0.011 51.796", "Al -0.004 3.996 51.796", "Al 4.004 -0.011 51.796", "Al 4.003 3.996 51.796", "As 2.000 -0.011 53.217", "As 2.000 3.996 53.217", "As 6.007 -0.011 53.217", "As 6.007 3.996 53.217", "Al 2.001 1.993 54.639", "Al 2.001 6.000 54.639", "Al 6.008 1.993 54.639", "Al 6.008 6.000 54.639", "As -0.002 1.993 56.054", "As -0.003 6.000 56.054", "As 4.005 1.993 56.054", "As 4.005 6.000 56.054", "H 6.126 8.003 28.342"]}, "notes_on_the_results": {"warnings": ["In r²SCAN a site at the interface is only 0.05 eV over the interface's lowest and gives a shift of +0.05 eV, so the shift hangs on which is taken.", "The lowest site is interstitial or distorted, so its shift may be mostly its own dipole's, which a like site that points the other way would reverse."]}, "run_times": ["r²SCAN relaxation in our DFT code, 22 runs (160 to 161 atoms): 205 to 1,175 s each on 16 vCPUs (AMD EPYC).", "search of the dopant's sites with the learned potential PET-MAD (160 atoms): 282 s on 16 vCPUs (AMD EPYC).", "r²SCAN relaxation in our DFT code, 8 runs (161 atoms): 351 to 1,443 s each on 32 vCPUs (AMD EPYC).", "r²SCAN single point in our DFT code, 5 runs (161 atoms): 417 to 954 s each on 60 vCPUs (AMD EPYC, Intel Xeon).", "r²SCAN single point in our DFT code, 10 runs (160 to 161 atoms): 299 to 863 s each on 32 vCPUs (AMD EPYC, Intel Xeon).", "HSE06 single point in our DFT code, 9 runs (160 to 161 atoms): 185 to 502 s each on 60 vCPUs (AMD EPYC, Intel Xeon).", "r²SCAN single point in our DFT code, 10 runs (160 to 161 atoms): 88 to 283 s each on 16 vCPUs (AMD EPYC).", "HSE06 single point in our DFT code (160 atoms): 149 s on 32 vCPUs (AMD EPYC).", "r²SCAN band edges of a bulk crystal in our DFT code, 4 runs (2 atoms): 2 to 7 s each on 16 vCPUs (AMD EPYC).", "HSE06 band edges of a bulk crystal in our DFT code, 2 runs (2 atoms): 8 to 9 s each on 16 vCPUs (AMD EPYC)."]}